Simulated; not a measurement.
{"formula": "CoF2", "space_group": "P4_2/mnm", "property": "the elastic constants, and the bulk, shear and Young's moduli", "method": {"name": "small strains, starting from the crystal as relaxed in BEEF-vdW", "program": "VASP 6.6.1", "run_in": "BEEF-vdW", "as_run": ["VASP strained the relaxed crystal, in BEEF-vdW."], "in_general": "The cell is strained slightly along each independent direction, its atoms are relaxed, and the elastic constants are read from the stresses, in the ground state's own method and magnetic order. The moduli are Hill's means for a dense polycrystal at 0 K. They say how a perfect crystal gives at first, and nothing of when it yields or breaks. Our DFT code, VASP or ABINIT gives the forces and stresses, and our own scripts fit the constants to them. Outside our DFT code they also relax the atoms, and they correct VASP's stress for its cutoff."}, "notes": ["VASP strained the relaxed crystal, in BEEF-vdW."], "caution": "Some of these results are doubtful; see the notes after them.", "structure": {"cell": {"a": 4.793, "c": 3.246}, "sites": [["Co", "2a", 0, 0, 0], ["F", "4f", 0.3037, 0.3037, 0]], "relaxed_in": "BEEF-vdW", "starting_structure": "a measured one from the Crystallography Open Database"}, "values": {"bulk_modulus_in_GPa": 93, "shear_modulus_in_GPa": 31, "Young's_modulus_in_GPa": 84}, "notes_on_the_results": {"notes": ["Elastic constants in GPa (atoms relaxed under strains of about 1%, x along a and y in the plane of a and b): C₁₁ = 107, C₁₂ = 86.9, C₁₃ = 72.4, C₃₃ = 167, C₄₄ = 33.1, C₆₆ = 73.1.", "A polycrystal, by Hill's mean: bulk modulus 92.8 GPa, shear modulus 31.3 GPa, Young's modulus 84.4 GPa, Poisson's ratio 0.35. The crystal is so anisotropic that the mean is only a rough guide, since Reuss's and Voigt's bounds put the shear modulus between 24.9 and 37.8 GPa."]}, "run_times": {"this_calculation": ["The learned potential PET-OMat, finite-difference Hessian to precondition DFT's relaxation, 5 runs (6 atoms): 9 to 10 s each on 4 vCPUs (AMD EPYC), summing to 46 s.", "VASP, BEEF-vdW relaxation in a fixed cell for the elastic constants, 5 runs (6 atoms, 648 k-points, spin-polarised): from 2.5 min (1 step) to 8.1 min (2 steps) on 16 vCPUs, summing to 28 min.", "Together these used 7.5 vCPU-hours."]}}